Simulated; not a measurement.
{"formula": "Nb5CuSn3", "space_group": "P6_3/mcm", "property": "plasma frequency and Fermi velocity", "method": {"name": "r²SCAN", "program": "The DFT code and BoltzTraP2 26.3.1", "known_error": "In our tests on 28 metals, its plasma frequencies missed the measured ones by 13% in the median and were mostly too high, most of all in the magnets Fe and FeSn, at 1.7 and 2.6 times the measured."}, "notes": ["BoltzTraP2 interpolated the bands from 884 irreducible k-points. The sums over the Fermi surface are at 300 K, without spin–orbit coupling. The plasma frequency is Drude's, unscreened. All electrons are taken to have one mean free path λ, which isn't calculated. Correlations that make electrons heavier are left out."], "values": {"plasma_frequency_eV": 2.46, "rms_fermi_velocity_1e5_m_per_s": 3.03, "resistivity_times_mean_free_path_1e-16_ohm_m2": 27.2, "lowest_plasma_frequency_eV": 2.26, "highest_plasma_frequency_eV": 2.82, "resistivity_times_mean_free_path_along_best_axis_1e-16_ohm_m2": 20.8, "resistivity_times_mean_free_path_along_worst_axis_1e-16_ohm_m2": 32.2}, "structure": {"cell": {"a": 8.265, "c": 5.58}, "sites": [["Nb", "4d", "1/3", "2/3", 0], ["Nb", "6g", 0.2656, 0, 0.25], ["Cu", "2b", 0, 0, 0], ["Sn", "6g", 0.6137, 0, 0.25]], "relaxed_in": "r²SCAN", "starting_structure": "a calculated one from the Open Quantum Materials Database"}, "ground_state": {"method": "r²SCAN", "program": "dft", "energy_above_hull_meV_per_atom": 3, "magnetic_order": "none"}, "notes_on_the_results": {"notes": ["The plasma frequency is 2.26 eV in the ab plane and 2.82 along c, with a root mean square of 2.46. On their own k-mesh, these sums have 0.46 states per eV and atom at the Fermi level.", "The resistivity times λ is 32.2 × 10⁻¹⁶ Ω m² in the ab plane and 20.8 along c, with a harmonic mean of 27.2."]}, "run_times": {"this_property": ["r²SCAN single point with band energies, 9 runs (18 atoms, 175 k-points): from 10 s (bands at 35 k-points) to 55 s (bands at 884 k-points) on 16 vCPUs (AMD EPYC), summing to 4.8 min.", "BoltzTraP2, band interpolation and Boltzmann transport, 5 runs (18 atoms): from 2 s (9 bands, 35 irreducible k-points) to 9 s (10 bands, 884 irreducible k-points) on 4 vCPUs (AMD EPYC), summing to 21 s.", "Together these used 77 vCPU-minutes."]}}